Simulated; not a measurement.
{"formula": "SrAg2In3", "space_group": "C2/m", "property": "plasma frequency and Fermi velocity", "method": {"name": "r²SCAN", "program": "The DFT code and BoltzTraP2 26.3.1", "known_error": "In our tests on 28 metals, its plasma frequencies missed the measured ones by 13% in the median and were mostly too high, most of all in the magnets Fe and FeSn, at 1.7 and 2.6 times the measured."}, "notes": ["BoltzTraP2 interpolated the bands from 2770 irreducible k-points. The sums over the Fermi surface are at 300 K, without spin–orbit coupling. The plasma frequency is Drude's, unscreened. All electrons are taken to have one mean free path λ, which isn't calculated. Correlations that make electrons heavier are left out."], "values": {"plasma_frequency_eV": 4.24, "rms_fermi_velocity_1e5_m_per_s": 7.24, "resistivity_times_mean_free_path_1e-16_ohm_m2": 20.9, "lowest_plasma_frequency_eV": 2.94, "highest_plasma_frequency_eV": 5.23, "resistivity_times_mean_free_path_along_best_axis_1e-16_ohm_m2": 13.8, "resistivity_times_mean_free_path_along_worst_axis_1e-16_ohm_m2": 41.2}, "structure": {"cell": {"a": 18.302, "b": 4.568, "c": 11.27, "beta": 106.5}, "sites": [["Sr", "2a", 0, 0, 0], ["Sr", "4i", 0.1571, 0, 0.7023], ["Ag", "4i", 0.2004, 0, 0.1201], ["Ag", "4i", 0.3561, 0, 0.5385], ["Ag", "4i", 0.4723, 0, 0.218], ["In", "2d", 0, 0.5, 0.5], ["In", "4i", 0.0434, 0, 0.3512], ["In", "4i", 0.2129, 0, 0.3767], ["In", "4i", 0.3308, 0, 0.04], ["In", "4i", 0.3753, 0, 0.8035]], "relaxed_in": "r²SCAN", "starting_structure": "a calculated one from the Alexandria database"}, "ground_state": {"method": "r²SCAN", "program": "dft", "energy_above_hull_meV_per_atom": 29, "magnetic_order": "none"}, "notes_on_the_results": {"notes": ["The plasma frequency is 5.23 eV along b, 4.23 at 13° from [10−1] and 2.94 at 14° from [101], with a root mean square of 4.24. On their own k-mesh, these sums have 0.33 states per eV and atom at the Fermi level.", "The resistivity times λ is 13.8 × 10⁻¹⁶ Ω m² along b, 21.3 at 13° from [10−1] and 41.2 at 15° from [101], with a harmonic mean of 20.9."]}, "run_times": {"this_property": ["r²SCAN single point with band energies, 12 runs (18 atoms, 120 k-points): from 16 s (bands at 56 k-points) to 3.2 min (bands at 924 k-points) on 16 vCPUs, summing to 15 min.", "BoltzTraP2, band interpolation and Boltzmann transport, 5 runs (18 atoms, 9 bands): from 3 s (56 irreducible k-points) to 43 s (2,770 irreducible k-points) on 4 vCPUs (AMD EPYC), summing to 64 s.", "Together these used 4.0 vCPU-hours."]}}